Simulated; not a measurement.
{"formula": "La2ZnGa", "space_group": "P4/mmm", "property": "relaxed structure and formation energy", "method": {"name": "r²SCAN", "program": "dft", "known_error": "On alloys and other crystals with few anions or none in our tests, it missed measured formation enthalpies by 0.05 eV per atom and volumes by 1.5% on average. Its competing phases and elements may have used any of our builds. Put on one zero, their energies agreed within 0.13 meV per atom in nine of ten, but about one magnetic run in fifty ended in another state."}, "notes": ["A learned potential took the relaxation's first steps, and DFT finished it. No distortion of lower symmetry was looked for, except any that an order of spins or orbitals brings, so the crystal may be unstable against one.", "The hull is built from a list of measured and predicted phases of these elements, in the same method. Most of those were relaxed by a learned potential and then loosely by DFT, which in a few left the potential's cell as it was.", "The states at the Fermi level are averaged over about 0.1 eV.", "The formation energy is relative to double hcp La, hcp Zn and α-Ga."], "values": {"formation_energy_eV_per_atom": -0.474, "energy_above_hull_meV_per_atom": 41, "cohesive_energy_eV_per_atom": 3.52, "band_gap_eV": 0.0, "states_at_fermi_level_per_eV_per_atom": 0.97, "unenhanced_sommerfeld_coefficient_mJ_per_K2_per_mol_of_atoms": 2.28, "density_g_per_cm3": 6.41, "volume_Å3_per_atom": 26.74, "magnetic_order": "none", "dimensions_of_bonding": 3, "is_polar": false, "nearest_neighbours_Å": {"La–Ga": 3.25, "La–Zn": 3.28}, "neighbours": {"La": "4 Ga at 3.25 Å, 4 Zn at 3.28 Å and 6 La (4 at 3.74, 1 at 3.77 and 1 at 3.87 Å)", "Zn": "8 La at 3.28 Å", "Ga": "8 La at 3.25 Å [cube]"}, "shortest_distances_of_other_pairs_Å": {"Zn–Zn": 3.74, "Ga–Ga": 3.74, "Zn–Ga": 3.82}, "lowest_mixture_of_other_formulas": [{"formula": "La5Ga3", "space_group": "P4/ncc", "share_of_atoms": 0.5, "formation_energy_eV_per_atom": -0.557, "structure_is_from": "the Materials Project"}, {"formula": "LaZn2", "space_group": "Imma", "share_of_atoms": 0.375, "formation_energy_eV_per_atom": -0.4, "structure_is_from": "the Materials Project"}, {"formula": "LaGa", "space_group": "Cmcm", "share_of_atoms": 0.125, "formation_energy_eV_per_atom": -0.69, "structure_is_from": "the Materials Project"}], "energy_above_that_mixture_meV_per_atom": 41}, "structure": {"cell": {"a": 3.743, "c": 7.631}, "sites": [["La", "2g", 0, 0, 0.2532], ["Zn", "1c", 0.5, 0.5, 0], ["Ga", "1d", 0.5, 0.5, 0.5]], "relaxed_in": "r²SCAN", "before_relaxation": {"source": "a calculated one from the Alexandria database", "space_group": "P4/mmm", "cell": {"a": 3.746, "c": 7.591}, "sites": [["La", "2g", 0, 0, 0.2519], ["Zn", "1c", 0.5, 0.5, 0], ["Ga", "1d", 0.5, 0.5, 0.5]]}}, "notes_on_the_results": {"notes": ["Another structure of this formula, one from the Materials Project in space group Fm-3m, lies 16 meV per atom below the crystal. That structure has a formation energy of −0.490 eV per atom and 26.6 Å³ per atom, and is listed with 4 atoms in its primitive cell. On its own mesh of k-points, that structure's gap is zero in r²SCAN.", "No lower state came from starting with parallel or opposed spins. The first, coarse run had moments, which died in the relaxation."]}, "run_times": {"relaxation_and_ground_state": ["The learned potential PET-MAD, first guess at the structure, which DFT may not use (4 atoms): 16 s on 4 vCPUs (AMD EPYC).", "r²SCAN single point, 12 runs: from 5 s (4 atoms, 300 k-points, light settings) to 32 s (4 atoms, 100 k-points, spin-polarised) on 4 vCPUs, summing to 2.4 min.", "r²SCAN relaxation (4 atoms, 384 k-points, spin-polarised, 5 steps): 46 s on 4 vCPUs (Intel Xeon).", "r²SCAN relaxation (4 atoms, 1,960 k-points, 5 steps): 15 s on 16 vCPUs (Intel Xeon).", "r²SCAN single point with band energies (4 atoms, 432 k-points, bands at 205 k-points): 33 s on 4 vCPUs (Intel Xeon).", "Together these used 20 vCPU-minutes."]}}